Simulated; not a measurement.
{"formula": "LaAlO3", "space_group": "Imma", "property": "elastic stiffness", "method": {"name": "r²SCAN, from the stresses under small strains with the atoms relaxed, at 0 K", "program": "dft", "known_error": "In our tests of r²SCAN on semiconductors and insulators without moments, the bulk modulus was typically 6% from the measured one (167 crystals), and the shear modulus 4%, mostly too high (57)."}, "notes": ["The remaining notes are on the crystal's structure and ground state.", "The gap in r²SCAN is typically 20 to 30% too narrow, by our tests."], "caution": "Some of these results are doubtful; see the notes after them.", "structure": {"cell": {"a": 5.36, "b": 7.572, "c": 5.374}, "sites": [["La", "4e", 0, 0.25, 0.4993], ["Al", "4a", 0, 0, 0], ["O", "4e", 0, 0.25, 0.9641], ["O", "8g", 0.25, 0.0183, 0.25]], "relaxed_in": "r²SCAN", "starting_structure": "a calculated one from the Open Quantum Materials Database"}, "values": {"bulk_modulus_GPa": null, "shear_modulus_GPa": null, "young_modulus_GPa": null, "poisson_ratio": null, "elastically_stable": null, "elastic_constants_GPa": null, "density_g_per_cm3": 6.51}, "measured": ["The measured bulk modulus is 190 GPa, for the crystal whose published structure has space group R-3c (quoted by Tsujimoto et al., Scientific Reports, 2016).", "Crystals usually soften as they warm, so a modulus that is measured at room temperature tends to lie below the true one at 0 K.", "Measured on LaAlO3 (rhombohedral perovskite, R-3c): density 6.51 g/cm³.", "Measured on LaAlO3 (pseudocubic perovskite, R-3c): density 6.51 g/cm³ (single crystal, 298 K)."], "ground_state": {"method": "r²SCAN", "program": "dft", "energy_above_hull_meV_per_atom": 0, "magnetic_order": "none"}, "notes_on_the_results": {"notes": ["A strain of about 1% moves atoms by up to 0.15 Å, too far for the stresses to be taken as linear in it, so there are no reliable elastic constants. The crystal is very soft along that motion, or unstable. Atoms of the site O2, counting that element's sites in the structure's order, move furthest, one of them roughly along [101], under the strain ε₃ = −1%, ε₆ = +1.5% (x along a and y in the plane of a and b).", "A linear fit to the stresses all the same gives, in GPa, C₁₁ = 408, C₁₂ = 135, C₁₃ = 69.9, C₂₂ = 342, C₂₃ = 141, C₃₃ = 373, C₄₄ = 162, C₅₅ = 73.9, C₆₆ = 135 (atoms relaxed under strains of about 1%, x along a and y in the plane of a and b). Hill's mean of those gives a bulk modulus of 202 GPa and a shear modulus of 121 GPa. These numbers may be far off, and don't count as results.", "The remaining notes are on the crystal's structure and ground state.", "The crystal's relaxation began in space group Pnma with 20 atoms in the primitive cell, and ended within 0.03 Å of the higher symmetry of space group Imma."]}, "run_times": {"this_property": ["r²SCAN relaxation in a fixed cell for the elastic constants, 6 runs (10 atoms, 192 k-points): from 8 s (3 steps) to 32 s (6 steps) on 16 vCPUs (AMD EPYC), summing to 1.8 min."]}}